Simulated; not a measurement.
{"formula": "Eu3Al2Ge4", "space_group": "C2/m", "property": "plasma frequency and Fermi velocity", "method": {"name": "r²SCAN", "program": "The DFT code and BoltzTraP2 26.3.1", "known_error": "In our tests on 28 metals, its plasma frequencies missed the measured ones by 13% in the median and were mostly too high, most of all in the magnets Fe and FeSn, at 1.7 and 2.6 times the measured."}, "notes": ["The sums over the Fermi surface are at 300 K, without spin–orbit coupling. The plasma frequency is Drude's, unscreened. All electrons are taken to have one mean free path λ, which isn't calculated. Correlations that make electrons heavier are left out.", "These are the figures of the magnetic order that is given, and can change much with that order.", "The remaining notes are on the crystal's structure and ground state.", "r²SCAN puts Eu's filled 4f levels too high, which narrows the gap of a compound of divalent Eu or closes it, and its volume can be 5% too small.", "r²SCAN can choose the wrong magnetic order in a metal."], "caution": "Some of these results are doubtful; see the notes after them.", "values": {"plasma_frequency_eV": 1.35, "rms_fermi_velocity_1e5_m_per_s": 2.6, "resistivity_times_mean_free_path_1e-16_ohm_m2": 77.6, "lowest_plasma_frequency_eV": 1.01, "highest_plasma_frequency_eV": 1.68, "resistivity_times_mean_free_path_along_best_axis_1e-16_ohm_m2": 54.8, "resistivity_times_mean_free_path_along_worst_axis_1e-16_ohm_m2": 128, "spin_polarisation_of_current_percent": 76}, "structure": {"cell": {"a": 12.123, "b": 4.167, "c": 8.741, "beta": 110.97}, "sites": [["Eu", "2a", 0, 0, 0], ["Eu", "4i", 0.3921, 0, 0.3142], ["Al", "4i", 0.2984, 0, 0.6508], ["Ge", "4i", 0.1008, 0, 0.3905], ["Ge", "4i", 0.2881, 0, 0.9447]], "relaxed_in": "r²SCAN", "starting_structure": "a calculated one from the Open Quantum Materials Database"}, "ground_state": {"method": "r²SCAN", "program": "dft", "energy_above_hull_meV_per_atom": 5, "magnetic_order": "ferromagnetic"}, "notes_on_the_results": {"notes": ["The plasma frequency is 1.68 eV along b, 1.29 at 8° from a and 1.01 at 8° from the normal to the ab plane, with a root mean square of 1.35.", "The resistivity times λ is 54.8 × 10⁻¹⁶ Ω m² along b, 79.1 at 8° from a and 128 at 8° from the normal to the ab plane, with a harmonic mean of 77.6.", "The mean plasma frequency is 1.27 eV for the majority spin and 0.47 eV for the minority spin, which add in squares. In these sums the two spins have 0.22 and 0.02 states per eV and atom, with root-mean-square velocities of 2.52 and 3.48 × 10⁵ m/s. With one relaxation time, the current's spin polarisation is 76%, in favour of the majority spin.", "A check of the slopes at some points suggests that the interpolation makes the plasma frequency about 4% too low.", "In this method it has few carriers, whose number rests on a slight overlap of the bands, so these figures are only rough."]}, "run_times": {"this_property": ["r²SCAN single point with band energies, 23 runs (9 atoms, 480 k-points, spin-polarised): from 33 s (bands at 111 k-points) to 64 s (bands at 587 k-points) on 16 vCPUs (AMD EPYC), summing to 20 min.", "BoltzTraP2, band interpolation and Boltzmann transport, 4 runs (9 atoms, 26 bands): from 7 s (111 irreducible k-points) to 24 s (2,018 irreducible k-points) on 4 vCPUs (Intel Xeon), summing to 49 s.", "BoltzTraP2, band interpolation and Boltzmann transport (9 atoms, 26 bands, 6,458 irreducible k-points): 2.4 min on 32 vCPUs (AMD EPYC).", "Together these used 6.7 vCPU-hours."]}}